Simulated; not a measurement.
{"formula": "BaAlF5", "space_group": "P2_12_12_1", "property": "piezoelectric response", "method": {"name": "r²SCAN, from the Berry phases and stresses of strained cells, the Born charges and the vibrations at Γ, at 0 K", "program": "dft", "known_error": "In our tests of r²SCAN on three crystals like wurtzite, d₃₃ was 2 to 20% from the measured one, and a soft crystal's coefficients, or those whose electrons' and atoms' parts largely cancel, can be much further off."}, "notes": ["The coefficients are the independent ones of one domain, in Voigt's notation, with x along a and y in the plane of a and b. e is for a held strain, and d for a free crystal.", "The remaining notes are on the crystal's structure and ground state.", "The gap of a halide in r²SCAN is typically 25 to 35% too narrow, by our tests."], "values": {"largest_longitudinal_e_C_per_m2": 0.1, "largest_longitudinal_d_pC_per_N": 1.4, "largest_shear_d_pC_per_N": 4.8, "size_of_hydrostatic_d_pC_per_N": 0.0, "largest_longitudinal_g_mV_m_per_N": 18.3, "largest_thickness_coupling_k2_percent": 0.1, "largest_shear_thickness_coupling_k2_percent": 0.7, "largest_clamped_film_e31f_C_per_m2": 0.15, "largest_harvesting_figure_GPa": 0.3, "e_C_per_m2": {"e14": -0.13, "e25": 0.02, "e36": -0.15}, "d_pC_per_N": {"d14": -4.8, "d25": 0.9, "d36": -3.2}, "elastic_constants_GPa": {"C11": 50.9, "C12": 39.7, "C13": 13.9, "C22": 85.7, "C23": 39.6, "C33": 133, "C44": 27.2, "C55": 26.4, "C66": 45.5}}, "structure": {"cell": {"a": 4.873, "b": 5.625, "c": 13.695}, "sites": [["Ba", "4a", 0.2272, 0.1592, 0.3422], ["Al", "4a", 0.1787, 0.1492, 0.0841], ["F", "4a", 0.0269, 0.8444, 0.4988], ["F", "4a", 0.0495, 0.8999, 0.0197], ["F", "4a", 0.1074, 0.6492, 0.3318], ["F", "4a", 0.15, 0.0484, 0.667], ["F", "4a", 0.2008, 0.5954, 0.6483]], "relaxed_in": "r²SCAN", "starting_structure": "a measured one from the Crystallography Open Database"}, "ground_state": {"method": "r²SCAN", "program": "dft", "energy_above_hull_meV_per_atom": 0, "magnetic_order": "none"}, "notes_on_the_results": {"notes": ["The longitudinal e is largest in size along (x, y, z) = (0.58, 0.58, 0.58), at −0.10 C/m². Of that, +0.03 comes from the electrons with the atoms held, and −0.13 from the atoms' shifts.", "A plate's most nearly longitudinal thickness vibration has a coupling k² of up to 0.1%, with the plate's normal along (x, y, z) = (0.69, 0.48, 0.54). Along it, the static permittivity with the cell held is 8.4, and the stiffness against stretching is 87 GPa. A shear thickness vibration's k² is up to 0.7%, with the normal along (x, y, z) = (0.65, 0.00, 0.76). Its motion is along (x, y, z) = (0.00, 1.00, 0.00), with an e of 0.14 C/m² in size and a stiffness at zero field of 35.0 GPa. The static permittivity along that normal is 8.3.", "In a film that its substrate holds in the plane, the transverse coefficient e₃₁,f, which is the charge on its faces for a stretch in the plane, is up to 0.15 C/m² in size, with the film's normal along c. With that normal, e₃₁,f is −0.15 C/m² for a stretch along (x, y, z) = (0.71, 0.71, 0.00), against +0.15 for one across that. Of the −0.15, +0.03 comes from the electrons with the atoms held, and −0.18 from the atoms' shifts, to which the vibration at 122 cm⁻¹ (66% F and 29% Ba, by kinetic energy) gives −0.09. The harvesting figure e₃₁,f²/ε is up to 0.3 GPa, with the normal along c, where the film's relative permittivity is 8.0.", "In size, the largest longitudinal d is 1.4 pC/N, along (x, y, z) = (0.58, 0.58, 0.58). The largest voltage coefficient g of a plate with electrodes on its faces, which is d over the free crystal's permittivity, both along its normal, is 18.3 mV m/N, along (x, y, z) = (0.57, 0.57, 0.58). The largest shear coefficient of any cut is 4.8 pC/N in size, with the field along a, and the shear in the plane normal to the field. The crystal isn't polar, so an equal pressure on all sides gives no polarisation."]}, "run_times": {"this_property": ["r²SCAN DFPT Γ-point phonons, permittivity and Born charges with their ground state (28 atoms, 24 k-points, further k-points of its own for the field's response): 2.4 min on 16 vCPUs (AMD EPYC).", "r²SCAN single point with Berry-phase polarisation, 4 runs (28 atoms, 50 k-points): 80 s to 2.1 min each on 4 vCPUs (AMD EPYC), summing to 6.8 min.", "r²SCAN single point with Berry-phase polarisation, 3 runs (28 atoms, 50 k-points): 34 to 46 s each on 16 vCPUs (AMD EPYC), summing to 2.0 min.", "Together these used 97 vCPU-minutes."]}}